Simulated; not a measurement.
{"formula": "BaLaCuCmO5", "space_group": "Cmmm", "property": "refractive index and optical absorption", "method": {"name": "r²SCAN by independent particles, moved to HSE06's gap, without excitons, local fields, phonons or spin–orbit coupling", "program": "dft", "known_error": "We have no test on magnets, and in our tests on 54 other crystals with direct gaps over 1.2 eV, it missed the refractive index measured below the gap by 3% on average."}, "notes": ["The onsets share the error of HSE06's gap. We have no test on such magnets, and in our tests on four magnetic dioxides of actinides HSE06 missed the measured gap by 0.3 eV on average.", "The remaining notes are on the crystal's structure and ground state.", "Nearly all the compounds of Cm from which the hull is built are copies of like elements' compounds, so a missing competing phase is likelier than usual.", "r²SCAN binds monovalent Cu in oxides too weakly against divalent Cu and the metal, by about 0.1 eV for each Cu atom in our test against measurement. So it makes Cu₂O unstable against CuO and Cu, though the real one is stable.", "r²SCAN can choose the wrong magnetic order, or give one to a crystal that really has none."], "caution": "Some of these results are doubtful; see the notes after them.", "values": {"refractive_index_at_long_wavelengths": 2.1, "electronic_permittivity": 4.4, "refractive_index_at_589_nm": 2.15, "refractive_index_at_589_nm_by_polarisation": {"along a": 2.17, "along b": 2.11, "along c": 2.17}, "birefringence_at_long_wavelengths": 0.043, "birefringence_at_589_nm": 0.063, "abbe_number": 28, "onset_of_direct_absorption_at_1_per_μm_eV": 3.71, "onset_above_band_gap_eV": 0.41, "onset_of_direct_absorption_at_10_per_μm_eV": 4.16, "direct_absorption_at_589_nm_per_μm": 0, "efficiency_of_an_ideal_solar_cell_0.5_μm_thick_by_direct_absorption_percent": 0.4}, "structure": {"cell": {"a": 9.491, "b": 9.61, "c": 5.835}, "sites": [["Ba", "4e", 0.25, 0.25, 0], ["La", "4j", 0, 0.1742, 0.5], ["Cu", "2a", 0, 0, 0], ["Cu", "2b", 0.5, 0, 0], ["Cm", "4h", 0.3272, 0, 0.5], ["O", "4f", 0.25, 0.25, 0.5], ["O", "8n", 0, 0.3635, 0.2414], ["O", "8o", 0.1432, 0, 0.2388]], "relaxed_in": "r²SCAN", "starting_structure": "a guess, made by putting other elements into another crystal's structure, with its cell estimated from like compounds, by learned potentials and a fit to DFT's volumes"}, "ground_state": {"method": "r²SCAN", "program": "dft", "energy_above_hull_meV_per_atom": 5, "magnetic_order": "antiferromagnetic", "kind_of_order_is_decided_in_this_method": false}, "notes_on_the_results": {"notes": ["Every transition is moved up by 2.05 eV, which makes the least direct gap 3.35 eV, as in HSE06. The band gap in HSE06 is 3.30 eV, and without phonons nothing is absorbed between the two.", "The transition across r²SCAN's least direct gap is forbidden or nearly so: its Kane energy 2|p|²/m is under 0.01 eV. No transition at that point up to 3.0 eV higher has a mean Kane energy of 1 eV.", "Direct absorption that is under 1 per μm, but can still matter in a thick piece, begins at the least direct gap of 3.35 eV.", "Some polarisation reaches 1 per μm at 3.69 eV, and each has done so by 3.73 eV. But they don't all reach it at once until 4.19 eV. By axis, it is first reached at 3.69 eV along a, 3.71 eV along b and 3.73 eV along c.", "Up to 10 eV, the mean ε₂, smoothed by 0.1 eV, has peaks of 3.5 at 4.3 eV and 4.5 at 7.3 eV.", "The shift exceeds the gap that it corrects, so the strength of the absorption near the edge is uncertain. Where that absorption is strong, the index is uncertain too, even at long wavelengths. In a magnet one shift for all transitions is crude, and those within an ion's own shell, which colour many such crystals, are missing. With Cm, spin–orbit coupling could lower the edge by anything from almost nothing to about 1.2 eV, and no value from this spectrum is corrected for that. If p, d or f levels of Cm form a band edge, spin–orbit coupling mixes them, which can brighten a weak or forbidden transition, though not one that parity forbids, and can shrink the spread between polarisations. r²SCAN misplaces the f levels of La and Cm, so the transitions from or to them are unreliable.", "The remaining notes are on the crystal's structure and ground state.", "The magnetic order is undecided, since the lowest states are too close to rank with confidence.", "Without a U, the gap in r²SCAN of a compound with moments on an open d shell can be several times too narrow.", "A further run with spin–orbit coupling ended with markedly other moments than the ground state's, which may or may not be the coupling's doing."]}, "run_times": {"this_property": ["HSE06 single point with band energies (36 atoms, 18 k-points, bands at 7 k-points, spin-polarised): 20 min on 32 vCPUs (Intel Xeon).", "r²SCAN single point with independent-particle optics, 2 runs (36 atoms, 80 k-points, spin-polarised): 6.0 min (1 k-point for the optics, 163 empty bands) and 1.7 h (228 empty bands, k·p interpolation between the k-points) on 16 vCPUs (Intel Xeon).", "Together these used 39 vCPU-hours."]}}